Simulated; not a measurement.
{"material": "amorphous SiO₂/largely crystalline HfO₂ with an oxide layer of W, at 3.6×10¹⁴ cations/cm²", "family": "thinner and thicker dipole layers between amorphous silica and largely crystalline hafnia", "design": {"dopant": "W", "codopant": null, "share": 50, "cations": 4}, "added_cations_1e14_per_cm2": {"W": 3.63}, "method": "Learned potentials made this structure. NEP89 quenched the two films, and PET-MAD relaxed them, and then, with every mass set to 25 u, melted the middle of the stack at 5000 K, held it at 3200 K for 4.5 ps, cooled it to 1400 K in 9 ps and then to 100 K, and relaxed it. r²SCAN at 500 eV (PAW, Γ point, dipole correction) then relaxed it for up to 12 steps, towards 0.12 eV/Å. Atoms tagged 0 stayed where the potentials put them, and those tagged 2 moved as one body. The undoped stacks' and crystalline oxides' values were calculated beforehand in the DFT code, with the same PAW files. A threshold shift is the vacuum step of a blank, which is the same stack with a layer of HfO₂, less this stack's. The blank's layer has as many cations as this one. What HSE06 adds to the blank is taken from a blank with eight. No cell was tested for whether bonds still join the silica to the hafnia.", "check_against_measurements": "At this dose the method failed its check. With La, Al and Y, mean shifts from the blank were 0.165 V off, where predicting no shift gives 0.166, though the three came out in the measured order. From the stack with no layer, which wasn't the check's zero, they were 0.05 V off. The measured values were interpolated or scaled from other doses, and the other elements and quantities are unchecked at this one. No measured shift was compared for W.", "limits": "There is no silicon channel, gate metal or fixed charge, and the layer was put at the interface by hand. The potentials have no explicit long-range electrostatics. PET-MAD's energies favour large dipoles more than r²SCAN's do, so it probably exaggerates differences between layers. The slab's free faces can set its gap. The melt's height is fixed by an assumed volume for each oxide, which the added thickness mostly repeats.", "note": "This is one small glass. Its step scatters from glass to glass by 0.6 to 1.2 V, depending on the layer, so only the mean of many is a prediction. A state's shares are as the DFT code divides it among the atoms, and another division would give other shares.", "zero_of_the_shifts": "The blank only adds HfO₂ to HfO₂, which should shift nothing, yet its vacuum step lies 0.21 ± 0.05 V from that of the stack with no layer, for an unknown cause. So the zero of these shifts is unsure by about that much, and those from the blank were mostly more negative than the measured ones. This layer's mean shift is negative from the blank and positive from the stack with no layer, so the calculation doesn't show which way it moves a threshold.", "threshold_shift_of_all_cells_V": {"mean": -0.189, "standard_error": 0.075, "cells": 126, "mean_from_the_stack_with_no_layer": 0.023}, "r2SCAN": {"vacuum_step_hafnia_less_silica_eV": -2.03, "slab_gap_eV": 3.401, "highest_filled_state_shares": {"O": 0.96, "Si": 0.01, "Hf": 0.02, "W": 0.01}, "lowest_empty_state_shares": {"O": 0.38, "Si": 0.0, "Hf": 0.08, "W": 0.55}, "threshold_shift_V": -0.341, "largest_force_left_eV_per_angstrom": 0.112, "dopants": {"W": {"effective_coordination_number": 4.95, "oxygen_bond_angstrom": 1.871, "share_of_its_oxygens_on_Si": 0.19, "share_of_its_oxygens_on_Hf": 0.71}}, "Si_O_Si_bridges": 45, "oxygens_on_one_Si": 6, "O_O_bonds": 0}, "structure_from_the_learned_potentials": {"cell_angstrom": [10.5, 10.5, 29.0], "elements": "O O Si O Si Si Si O O O O Si O O O O O O O Si O Si O Si O Si Si O O Si O Si O O O O O Si O O Si O Si Si O O Si O O O O Si Si O O O Si O Si O O O O O O O O Si O Si Si O O O O O Hf O O Hf Hf Hf O O Hf O O O O O Hf O O Hf Hf Hf Hf O O O O O Hf O Hf O O O Hf O O O O O O O Hf Hf Hf Hf Hf O Hf Hf O O O O O O Hf O O Hf O O O Hf O O Hf O O O O O W O O O O W W O W O O O O O", "tags": "1010111001001001011010101001001001000011101110100000010011100111011000101121211111112112222112121211112112212112222211111121211111112111122111111111111111111111", "positions_angstrom": [[3.443, 1.424, 10.097], [4.858, 1.587, 7.68], [5.001, 6.887, 9.591], [4.294, 5.002, 6.758], [9.962, 1.583, 10.914], [2.588, 1.153, 11.466], [4.78, 8.1, 13.953], [9.667, 4.363, 6.162], [8.791, 8.791, 8.306], [1.022, 1.594, 11.336], [9.619, 6.216, 7.826], [8.195, 3.984, 6.783], [4.333, 5.992, 10.768], [8.882, 0.385, 5.211], [7.023, 5.058, 6.427], [9.75, 3.105, 10.396], [2.601, 3.229, 5.946], [2.421, 10.044, 11.547], [7.208, 2.539, 10.537], [2.325, 1.642, 6.047], [1.909, 9.661, 17.57], [7.65, 1.052, 6.057], [3.488, 8.979, 13.572], [9.894, 7.629, 8.562], [6.019, 8.613, 13.035], [5.708, 5.776, 7.015], [1.197, 8.036, 6.286], [10.056, 5.874, 12.183], [0.794, 8.129, 7.884], [0.125, 5.529, 6.732], [5.79, 8.092, 10.344], [8.999, 10.402, 8.312], [2.305, 1.253, 7.65], [4.401, 6.586, 13.421], [0.942, 1.291, 5.305], [7.701, 0.554, 7.609], [5.988, 5.991, 8.602], [3.509, 1.893, 8.557], [6.998, 10.25, 11.219], [7.977, 7.638, 11.691], [3.903, 5.54, 12.274], [0.524, 9.231, 5.434], [6.708, 8.674, 11.564], [2.108, 9.088, 12.784], [0.846, 6.162, 14.314], [8.339, 3.732, 8.38], [1.033, 6.238, 12.73], [3.242, 3.494, 8.567], [4.696, 9.592, 7.123], [5.389, 7.23, 6.353], [7.774, 2.646, 6.004], [4.857, 0.524, 6.422], [4.173, 8.086, 7.031], [8.125, 5.19, 10.585], [3.883, 7.493, 8.524], [3.593, 0.827, 5.438], [8.287, 3.667, 9.991], [0.971, 9.704, 13.842], [8.974, 6.473, 11.143], [1.544, 5.079, 7.392], [6.196, 0.616, 5.524], [8.864, 1.33, 12.118], [3.399, 1.744, 12.767], [9.94, 7.266, 10.106], [0.556, 6.672, 5.666], [9.469, 0.503, 9.761], [2.288, 5.307, 12.282], [10.387, 0.167, 5.791], [2.803, 8.039, 6.17], [2.924, 4.26, 7.162], [7.262, 1.322, 11.69], [10.269, 0.291, 7.402], [4.986, 2.721, 20.541], [8.422, 0.816, 20.914], [6.03, 4.468, 21.965], [5.079, 8.314, 15.55], [1.755, 6.214, 22.942], [4.929, 6.254, 20.681], [0.08, 0.741, 16.244], [1.471, 6.138, 19.279], [6.75, 2.495, 16.266], [3.686, 1.218, 16.969], [7.464, 0.702, 17.216], [8.428, 7.952, 20.956], [9.44, 0.966, 22.72], [7.685, 2.714, 19.376], [7.27, 9.464, 19.21], [6.028, 0.967, 21.972], [8.226, 2.715, 23.066], [3.084, 7.966, 22.903], [6.918, 6.22, 21.347], [0.417, 7.837, 19.834], [0.776, 2.657, 14.436], [1.755, 9.711, 22.946], [4.011, 7.999, 21.062], [6.918, 2.717, 21.347], [1.493, 2.668, 19.193], [8.224, 6.21, 23.062], [7.569, 6.145, 19.309], [10.07, 6.31, 18.078], [2.62, 0.332, 15.533], [7.661, 7.583, 17.187], [9.442, 4.466, 22.707], [6.255, 3.504, 14.634], [6.523, 9.316, 17.349], [3.08, 0.964, 22.893], [0.003, 2.708, 22.004], [5.299, 5.021, 18.605], [6.918, 9.718, 21.35], [8.458, 4.495, 20.955], [2.464, 6.17, 21.073], [8.223, 9.712, 23.073], [0.002, 6.213, 22.006], [0.002, 9.712, 22.015], [6.027, 7.968, 21.974], [0.715, 4.461, 23.78], [4.03, 4.462, 21.05], [3.994, 0.999, 21.012], [3.533, 8.269, 17.233], [8.905, 4.368, 18.918], [3.743, 4.346, 17.212], [0.127, 4.547, 16.309], [9.44, 7.966, 22.716], [8.962, 7.849, 18.957], [3.082, 4.468, 22.892], [2.93, 7.947, 19.204], [2.464, 9.764, 21.074], [5.165, 5.612, 16.219], [0.41, 1.019, 19.707], [9.746, 9.658, 18.55], [0.678, 6.62, 16.153], [4.938, 9.74, 20.56], [0.714, 0.966, 23.789], [8.879, 0.983, 18.884], [5.254, 1.32, 15.397], [2.35, 6.121, 17.341], [0.386, 4.422, 19.616], [1.754, 2.713, 22.94], [0.714, 7.96, 23.787], [5.005, 2.779, 17.436], [1.217, 9.657, 19.431], [2.934, 4.391, 19.163], [9.899, 2.635, 18.07], [2.471, 2.722, 21.073], [3.071, 1.167, 19.083], [6.124, 1.7, 12.775], [4.77, 2.672, 13.846], [10.297, 8.473, 16.111], [2.135, 2.768, 17.216], [8.722, 2.612, 15.542], [1.465, 7.728, 12.243], [1.057, 9.814, 15.683], [6.336, 6.005, 17.536], [7.563, 4.546, 17.222], [10.463, 2.789, 15.922], [4.594, 4.111, 12.652], [4.632, 10.011, 17.544], [2.189, 8.062, 15.736], [5.361, 7.611, 18.062], [3.683, 3.379, 15.165]]}, "structure_after_r2SCAN": {"cell_angstrom": [10.5, 10.5, 29.0], "elements": "O O Si O Si Si Si O O O O Si O O O O O O O Si O Si O Si O Si Si O O Si O Si O O O O O Si O O Si O Si Si O O Si O O O O Si Si O O O Si O Si O O O O O O O O Si O Si Si O O O O O Hf O O Hf Hf Hf O O Hf O O O O O Hf O O Hf Hf Hf Hf O O O O O Hf O Hf O O O Hf O O O O O O O Hf Hf Hf Hf Hf O Hf Hf O O O O O O Hf O O Hf O O O Hf O O Hf O O O O O W O O O O W W O W O O O O O", "tags": "1010111001001001011010101001001001000011101110100000010011100111011000101121211111112112222112121211112112212112222211111121211111112111122111111111111111111111", "positions_angstrom": [[3.443, 1.347, 10.065], [4.858, 1.587, 7.68], [4.986, 6.848, 9.566], [4.294, 5.002, 6.758], [9.946, 1.538, 10.911], [2.54, 0.96, 11.355], [4.73, 7.876, 13.775], [9.667, 4.363, 6.162], [8.791, 8.791, 8.306], [1.008, 1.473, 11.276], [9.619, 6.216, 7.826], [8.195, 3.984, 6.783], [4.341, 5.858, 10.66], [8.882, 0.385, 5.211], [7.023, 5.058, 6.427], [9.735, 3.067, 10.421], [2.601, 3.229, 5.946], [2.332, 9.85, 11.338], [7.219, 2.436, 10.482], [2.325, 1.642, 6.047], [1.732, 9.212, 17.33], [7.65, 1.052, 6.057], [3.48, 8.782, 13.328], [9.894, 7.629, 8.562], [6.025, 8.453, 12.995], [5.708, 5.776, 7.015], [1.197, 8.036, 6.286], [10.056, 5.684, 12.042], [0.794, 8.129, 7.884], [0.125, 5.529, 6.732], [5.769, 8.026, 10.346], [8.999, 10.402, 8.312], [2.305, 1.253, 7.65], [4.358, 6.36, 13.27], [0.942, 1.291, 5.305], [7.701, 0.554, 7.609], [5.988, 5.991, 8.602], [3.509, 1.893, 8.557], [7.06, 10.118, 11.186], [7.986, 7.526, 11.683], [3.904, 5.303, 12.111], [0.524, 9.231, 5.434], [6.73, 8.56, 11.538], [2.089, 8.838, 12.551], [0.938, 5.727, 14.091], [8.339, 3.732, 8.38], [1.075, 5.938, 12.515], [3.242, 3.494, 8.567], [4.696, 9.592, 7.123], [5.389, 7.23, 6.353], [7.774, 2.646, 6.004], [4.857, 0.524, 6.422], [4.173, 8.086, 7.031], [8.065, 5.124, 10.55], [3.883, 7.493, 8.524], [3.593, 0.827, 5.438], [8.273, 3.606, 9.975], [0.908, 9.402, 13.582], [8.962, 6.378, 11.081], [1.544, 5.079, 7.392], [6.196, 0.616, 5.524], [8.853, 1.262, 12.113], [3.351, 1.469, 12.681], [9.926, 7.241, 10.1], [0.556, 6.672, 5.666], [9.44, 0.479, 9.763], [2.304, 5.005, 12.032], [10.387, 0.167, 5.791], [2.803, 8.039, 6.17], [2.924, 4.26, 7.162], [7.283, 1.201, 11.607], [10.269, 0.291, 7.402], [4.831, 2.303, 20.248], [8.26, 0.427, 20.624], [5.869, 4.052, 21.668], [4.988, 8.045, 15.381], [1.594, 5.798, 22.645], [4.772, 5.834, 20.405], [0.01, 0.382, 15.989], [1.325, 5.74, 19.003], [6.657, 2.186, 16.097], [3.571, 0.877, 16.74], [7.331, 0.316, 16.941], [8.267, 7.549, 20.671], [9.279, 0.549, 22.422], [7.516, 2.315, 19.049], [7.132, 9.085, 18.938], [5.867, 0.551, 21.675], [8.065, 2.299, 22.769], [2.924, 7.55, 22.606], [6.757, 5.804, 21.05], [0.25, 7.428, 19.572], [0.613, 2.31, 14.125], [1.594, 9.295, 22.648], [3.861, 7.581, 20.776], [6.758, 2.3, 21.05], [1.331, 2.276, 18.903], [8.063, 5.794, 22.765], [7.419, 5.757, 19.034], [9.923, 5.921, 17.796], [2.549, -0.099, 15.337], [7.511, 7.209, 16.909], [9.281, 4.05, 22.41], [6.164, 3.266, 14.541], [6.371, 8.965, 17.056], [2.92, 0.547, 22.596], [-0.157, 2.292, 21.706], [5.14, 4.655, 18.313], [6.758, 9.301, 21.053], [8.294, 4.074, 20.655], [2.31, 5.754, 20.788], [8.063, 9.295, 22.776], [-0.158, 5.797, 21.709], [-0.159, 9.295, 21.718], [5.867, 7.551, 21.677], [0.554, 4.045, 23.482], [3.868, 4.044, 20.755], [3.836, 0.584, 20.727], [3.403, 7.918, 16.99], [8.774, 3.983, 18.626], [3.597, 4.012, 16.913], [0.01, 4.169, 16.049], [9.28, 7.55, 22.418], [8.802, 7.458, 18.672], [2.922, 4.051, 22.594], [2.78, 7.525, 18.938], [2.311, 9.356, 20.788], [5.008, 5.34, 15.943], [0.251, 0.619, 19.435], [9.597, 9.258, 18.266], [0.576, 6.229, 15.874], [4.78, 9.327, 20.27], [0.554, 0.55, 23.492], [8.738, 0.586, 18.598], [5.131, 1.046, 15.154], [2.217, 5.742, 17.072], [0.232, 4.031, 19.356], [1.593, 2.296, 22.643], [0.553, 7.544, 23.49], [4.85, 2.439, 17.206], [1.039, 9.247, 19.173], [2.77, 3.981, 18.875], [9.761, 2.252, 17.809], [2.313, 2.308, 20.784], [2.907, 0.783, 18.795], [6.096, 1.53, 12.646], [4.714, 2.417, 13.685], [10.192, 8.085, 15.784], [1.959, 2.37, 16.919], [8.614, 2.229, 15.322], [1.541, 7.427, 12.056], [0.953, 9.432, 15.429], [6.174, 5.666, 17.265], [7.413, 4.2, 16.948], [10.368, 2.414, 15.646], [4.583, 3.869, 12.487], [4.495, 9.669, 17.327], [2.104, 7.695, 15.453], [5.231, 7.26, 17.848], [3.561, 3.147, 14.954]]}, "run_times": ["melt and quench of 2 cells with the learned potential PET-MAD, 64 runs (160 atoms): 2,167 to 4,503 s each on 4 vCPUs (AMD EPYC, Intel Xeon).", "r²SCAN relaxation, 128 runs (160 atoms): 120 to 863 s each on 16 vCPUs (AMD EPYC, Intel Xeon).", "HSE06 single point, 4 runs (160 atoms): 440 to 1,287 s each on 16 vCPUs (AMD EPYC, Intel Xeon)."]}